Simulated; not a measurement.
{"formula": "La11Au4Al9", "space_group": "Cmmm", "property": "relaxed structure and formation energy", "method": {"name": "r²SCAN", "program": "our DFT code", "known_error": "On alloys and other crystals with few anions or none in our tests, it missed measured formation enthalpies by 0.05 eV per atom and volumes by 1.5% on average. Its competing phases and elements may have used any of our builds. Put on one zero, their energies agreed within 0.13 meV per atom in nine of ten, but about one magnetic run in fifty ended in another state."}, "notes": ["A learned potential took the relaxation's first steps, and DFT finished it. No distortion of lower symmetry was looked for, except any that an order of spins or orbitals brings, so the crystal may be unstable against one.", "The values with spin–orbit coupling rest on a further run, with no atom moved. All the others leave it out. In our tests on six compounds, our DFT code and VASP differed by 0.01 eV per atom on average in the coupling's effect on the formation energy.", "The hull is built from a list of measured and predicted phases of these elements, in the same method. Most of those were relaxed by a learned potential and then loosely by DFT, which in a few left the potential's cell as it was.", "In our tests the cohesive energies of 22 transition metals missed by 0.4 eV per atom on average, and a compound carries its elements' errors in proportion.", "The states at the Fermi level are averaged over about 0.1 eV.", "A label such as La1 counts that element's sites, in the structure's order.", "The formation energy is relative to double hcp La, fcc Au and fcc Al.", "Our list of phases has no other structure of this formula, so none was compared."], "structure": {"cell": {"a": 14.685, "b": 22.237, "c": 3.909}, "sites": [["La", "2a", 0, 0, 0], ["La", "4g", 0.3026, 0, 0], ["La", "4i", 0, 0.1629, 0], ["La", "4i", 0, 0.3702, 0], ["La", "8p", 0.2306, 0.1794, 0], ["Au", "8q", 0.1581, 0.3974, 0.5], ["Al", "2c", 0.5, 0, 0.5], ["Al", "8q", 0.0978, 0.269, 0.5], ["Al", "8q", 0.1484, 0.0704, 0.5]], "relaxed_in": "r²SCAN", "before_relaxation": {"source": "a guess, made by putting other elements into a known structure and scaling its cell", "space_group": "Cmmm", "cell": {"a": 14.698, "b": 22.085, "c": 3.877}, "sites": [["La", "2a", 0, 0, 0], ["La", "4g", 0.3078, 0, 0], ["La", "4i", 0, 0.163, 0], ["La", "4i", 0, 0.3727, 0], ["La", "8p", 0.2335, 0.1775, 0], ["Au", "8q", 0.1566, 0.3971, 0.5], ["Al", "2c", 0.5, 0, 0.5], ["Al", "8q", 0.0988, 0.2697, 0.5], ["Al", "8q", 0.1523, 0.0689, 0.5]]}}, "values": {"formation_energy_eV_per_atom": -0.56, "energy_above_hull_meV_per_atom": 69, "cohesive_energy_eV_per_atom": 4.28, "band_gap_eV": 0.0, "states_at_fermi_level_per_eV_per_atom": 0.56, "unenhanced_sommerfeld_coefficient_mJ_per_K2_per_mol_of_atoms": 1.32, "density_g_per_cm3": 6.66, "volume_Å3_per_atom": 26.59, "magnetic_order": "none", "formation_energy_with_spin_orbit_eV_per_atom": -0.573, "band_gap_with_spin_orbit_eV": 0.0, "states_at_fermi_level_with_spin_orbit_per_eV_per_atom": 0.56, "dimensions_of_bonding": 3, "is_polar": false, "nearest_neighbours_Å": {"Al–Al": 2.87, "Au–Al": 2.93, "La–Au": 3.06, "La–Al": 3.31}, "neighbours": {"La1": "8 Al at 3.32 Å and 4 La (2 at 3.62 and 2 at 3.91 Å)", "La2": "4 Au at 3.06 Å, 6 Al (4 at 3.38 and 2 at 3.50 Å) and 2 La at 3.91 Å", "La3": "8 Al (4 at 3.38 and 4 at 3.58 Å) and 5 La (2 at 3.41, 1 at 3.62 and 2 at 3.91 Å)", "La4": "4 Au at 3.09 Å, 6 Al (4 at 3.31 and 2 at 3.49 Å) and 2 La at 3.91 Å", "La5": "2 Au at 3.07 Å, 4 La (1 at 3.19, 1 at 3.41 and 2 at 3.91 Å) and 6 Al (2 at 3.34, 2 at 3.39 and 2 at 3.40 Å)", "Au": "3 Al (1 at 2.93, 1 at 2.99 and 1 at 3.25 Å) and 6 La (2 at 3.06, 2 at 3.07 and 2 at 3.09 Å)", "Al1": "4 Au at 3.25 Å and 8 La (4 at 3.49 and 4 at 3.50 Å)", "Al2 and Al3": "1 Al at 2.87 to 3.13 Å, 1 Au at 2.93 to 2.99 Å and 8 La at 3.31 to 3.58 Å"}, "shortest_distances_of_other_pairs_Å": {"Au–Au": 3.91}, "lowest_mixture_of_other_formulas": [{"formula": "LaAl", "space_group": "Cmcm", "share_of_atoms": 0.417, "formation_energy_eV_per_atom": -0.466, "structure_is_from": "the Materials Project"}, {"formula": "LaAu", "space_group": "Cmcm", "share_of_atoms": 0.333, "formation_energy_eV_per_atom": -0.9, "structure_is_from": "the Materials Project"}, {"formula": "LaAl2", "space_group": "Fd-3m", "share_of_atoms": 0.25, "formation_energy_eV_per_atom": -0.541, "structure_is_from": "the Materials Project"}], "energy_above_that_mixture_meV_per_atom": 69}, "notes_on_the_results": {"notes": ["No lower state came from starting with parallel or opposed spins."]}, "run_times": {"relaxation_and_ground_state": ["The learned potential PET-MAD, first guess at the structure, which DFT may not use (24 atoms): 24 s on 4 vCPUs (Intel Xeon).", "Our DFT code, r²SCAN single point, 2 runs (24 atoms): 48 s (56 k-points, light settings) and 70 s (18 k-points, spin-polarised) on 4 vCPUs (Intel Xeon).", "Our DFT code, r²SCAN single point, 12 runs: from 6 s (24 atoms, 64 k-points, light settings) to 98 s (48 atoms, 32 k-points, spin-polarised, light settings) on 16 vCPUs, summing to 6.8 min.", "Our DFT code, r²SCAN relaxation (24 atoms, 64 k-points, 6 steps): 63 s on 16 vCPUs (Intel Xeon).", "Our DFT code, r²SCAN single point with band energies (24 atoms, 90 k-points, bands at 94 k-points): 38 s on 16 vCPUs (AMD EPYC).", "Our DFT code, r²SCAN single point with density of states (24 atoms, 32 k-points, 256-point k-mesh for the density of states): 18 s on 16 vCPUs (AMD EPYC).", "Our DFT code, r²SCAN+SOC single point with density of states (24 atoms, 32 k-points, 256-point k-mesh for the density of states): 65 s on 16 vCPUs (AMD EPYC).", "Together these used 2.8 vCPU-hours."]}}